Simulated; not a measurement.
{"formula": "Cu5ZnAl2", "space_group": "I4/mmm", "property": "plasma frequency and Fermi velocity", "method": {"name": "r²SCAN", "program": "The DFT code and BoltzTraP2 26.3.1", "known_error": "In our tests on 28 metals, its plasma frequencies missed the measured ones by 13% in the median and were mostly too high, most of all in the magnets Fe and FeSn, at 1.7 and 2.6 times the measured."}, "notes": ["BoltzTraP2 interpolated the bands from 525 irreducible k-points. The sums over the Fermi surface are at 300 K, without spin–orbit coupling. The plasma frequency is Drude's, unscreened. All electrons are taken to have one mean free path λ, which isn't calculated. Correlations that make electrons heavier are left out."], "caution": "The crystal's structure or ground state is in some doubt; see the notes after the results.", "values": {"plasma_frequency_eV": 8.15, "rms_fermi_velocity_1e5_m_per_s": 11.5, "resistivity_times_mean_free_path_1e-16_ohm_m2": 8.74, "lowest_plasma_frequency_eV": 8.02, "highest_plasma_frequency_eV": 8.21, "resistivity_times_mean_free_path_along_best_axis_1e-16_ohm_m2": 8.53, "resistivity_times_mean_free_path_along_worst_axis_1e-16_ohm_m2": 9.19}, "structure": {"cell": {"a": 4.185, "c": 11.304}, "sites": [["Cu", "2a", 0, 0, 0], ["Cu", "8g", 0, 0.5, 0.1236], ["Zn", "2b", 0, 0, 0.5], ["Al", "4e", 0, 0, 0.2465]], "relaxed_in": "r²SCAN", "starting_structure": "a calculated one from the Alexandria database"}, "ground_state": {"method": "r²SCAN", "program": "dft", "energy_above_hull_meV_per_atom": 36, "magnetic_order": "none"}, "notes_on_the_results": {"notes": ["The plasma frequency is 8.21 eV in the ab plane and 8.02 along c, with a root mean square of 8.15. On their own k-mesh, these sums have 0.24 states per eV and atom at the Fermi level.", "The resistivity times λ is 8.53 × 10⁻¹⁶ Ω m² in the ab plane and 9.19 along c, with a harmonic mean of 8.74.", "The remaining notes are on the crystal's structure and ground state.", "Another structure of this formula, one from OQMD in space group I4_1/amd, lies 11 meV per atom below the crystal."]}, "run_times": {"this_property": ["r²SCAN single point with band energies, 2 runs (8 atoms, 512 k-points): 21 s (bands at 187 k-points) and 24 s (bands at 87 k-points) on 4 vCPUs (Intel Xeon).", "r²SCAN single point with band energies, 3 runs (8 atoms, 512 k-points): from 8 s (bands at 525 k-points) to 15 s (bands at 320 k-points) on 16 vCPUs, summing to 37 s.", "BoltzTraP2, band interpolation and Boltzmann transport, 3 runs (8 atoms, 4 bands): from 10 s (87 irreducible k-points) to 14 s (525 irreducible k-points) on 4 vCPUs (AMD EPYC), summing to 34 s.", "Together these used 15 vCPU-minutes."]}}